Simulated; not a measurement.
{"formula": "HfMn", "space_group": "Pm-3m", "property": "magnetic ground state among collinear orders", "method": {"name": "r²SCAN", "program": "dft", "known_error": "On metals of V to Ni other than oxides and halides in our tests, it told rightly whether a magnet has a net moment or is an antiferromagnet in 82 of 96, made strong magnets' net moments 14% too large on average, and gave moments to 13 of 22 that have no magnetic order. Its competing phases and elements may have used any of our builds. Put on one zero, their energies agreed within 0.13 meV per atom in nine of ten, but about one magnetic run in fifty ended in another state."}, "notes": ["The moments are spins alone, and a site's is that within a sphere whose radius is about 0.4 of its atom's shortest bond.", "The values with spin–orbit coupling rest on a further run, with no atom moved and the spins started along c. All the others leave it out.", "Moments that are too large can reverse the polarisation's sign, as they do in iron.", "In our tests r²SCAN made most magnetic metals' net moments too large, a few by over half. A weak moment can be several times too large, and even a large one may not be real.", "r²SCAN's large moments on Mn made several metals' volumes over 5% too large in our tests."], "caution": "Some of these results are doubtful; see the notes after them.", "structure": {"cell": {"a": 3.292}, "sites": [["Hf", "1a", 0, 0, 0], ["Mn", "1b", 0.5, 0.5, 0.5]], "relaxed_in": "r²SCAN", "starting_structure": "a calculated one from the Alexandria database"}, "values": {"magnetic_order": "ferromagnetic", "kind_of_order_is_decided_in_this_method": true, "net_moment_μB_per_formula_unit": 2.38, "magnetisation_T": 0.78, "site_moments_μB": {"Hf": -0.49, "Mn": 3.29}, "spin_polarisation_at_fermi_level_percent": -59, "with_spin_orbit": {"sizes_of_spin_moments_μB": {"Hf": 0.49, "Mn": 3.28}, "net_spin_moment_μB_per_formula_unit": 2.36}, "without_it_on_the_same_k_points": {"sizes_of_spin_moments_μB": {"Hf": 0.5, "Mn": 3.25}, "net_spin_moment_μB_per_formula_unit": 2.3}, "list_of_orders": [{"order": "parallel spins", "energy_meV_per_magnetic_atom": 0}, {"order": "spins opposed in 1/3 of the Mn–Mn pairs at 3.29 Å", "energy_meV_per_magnetic_atom": 39}, {"order": "spins opposed in 2/3 of the Mn–Mn pairs at 3.29 Å", "energy_meV_per_magnetic_atom": 251}, {"order": "spins opposed in all of the Mn–Mn pairs at 3.29 Å", "energy_meV_per_magnetic_atom": 389}]}, "ground_state": {"method": "r²SCAN", "program": "dft", "energy_above_hull_meV_per_atom": 142}, "notes_on_the_results": {"notes": ["By their coarse meshes of k-points, the list's energies can be several meV off.", "The polarisation is averaged over about 0.1 eV, and is negative since it favours the minority spin.", "Another structure of this formula, one from the Materials Project in space group Fd-3m, lies 132 meV per atom below the crystal.", "The opposed moments on Hf are too small to count in the order's name, and over 0.5 μB they would make it ferrimagnetic.", "This is the lowest state found from 16 collinear starts. The list's distances and energies, per Mn, are from rougher runs with fewer k-points, on one structure close to the final one. With the two compared states relaxed and with the full k-points, the best other state lies 4.3 meV per Mn higher.", "The best other state has relaxed into a structure that differs from the ground state's by a strain of up to 3.3%. A start with parallel spins that is relaxed from there reaches no clearly lower form."]}}